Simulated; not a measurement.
{"material": "amorphous SiO₂/largely crystalline HfO₂ with an oxide layer of 75% V and 25% W", "family": "dipole layers between amorphous silica and largely crystalline hafnia", "design": {"dopant": "W", "codopant": "V", "share": 75}, "added_cations_1e14_per_cm2": {"V": 5.44, "W": 1.81}, "method": "Learned potentials made this structure. NEP89 quenched the two films, and PET-MAD relaxed them, and then, with every mass set to 25 u, melted the middle of the stack at 5000 K, held it at 3200 K for 4.5 ps, cooled it to 1400 K in 9 ps and then to 100 K, and relaxed it. r²SCAN at 500 eV (PAW, Γ point, dipole correction) then relaxed it for up to 12 steps, towards 0.12 eV/Å. Atoms tagged 0 stayed where the potentials put them, and those tagged 2 moved as one body. The undoped stacks' and crystalline oxides' values were calculated beforehand in the DFT code, with the same PAW files. A threshold shift is the vacuum step of a blank, which is the same stack with a layer of HfO₂, less this stack's.", "check_against_measurements": "This method missed its check: for six elements, differences between mean shifts were 0.32 V off, where 0.25 was allowed and predicting no change gives 0.44. That supports a large change's direction, and not its size. The other quantities are unchecked. No measured shift was compared for V. No measured shift was compared for W.", "limits": "There is no silicon channel, gate metal or fixed charge, and the layer was put at the interface by hand. The potentials have no explicit long-range electrostatics. PET-MAD's energies favour large dipoles more than r²SCAN's do, so it probably exaggerates differences between layers. The slab's free faces can set its gap. The melt's height is fixed by an assumed volume for each oxide, which the added thickness mostly repeats.", "note": "This is one small glass. Its step scatters from glass to glass by 0.6 to 1.2 V, depending on the layer, so only the mean of many is a prediction. A state's shares are as the DFT code divides it among the atoms, and another division would give other shares.", "zero_of_the_shifts": "The blank only adds HfO₂ to HfO₂, which should shift nothing, yet its vacuum step lies 0.26 ± 0.05 V from that of the stack with no layer, for an unknown cause. So the zero of these shifts is unsure by about that much, and those from the blank were mostly more negative than the measured ones. This layer's mean shift is negative from the blank and positive from the stack with no layer, so the calculation doesn't show which way it moves a threshold.", "threshold_shift_of_all_cells_V": {"mean": -0.19, "standard_error": 0.072, "cells": 119, "mean_from_the_stack_with_no_layer": 0.081}, "r2SCAN": {"vacuum_step_hafnia_less_silica_eV": -0.4, "slab_gap_eV": 1.357, "highest_filled_state_shares": {"O": 0.94, "Si": 0.0, "Hf": 0.05, "V": 0.0, "W": 0.0}, "lowest_empty_state_shares": {"O": 0.26, "Si": 0.02, "Hf": 0.0, "V": 0.73, "W": 0.0}, "threshold_shift_V": -0.969, "largest_force_left_eV_per_angstrom": 0.091, "dopants": {"V": {"effective_coordination_number": 3.73, "oxygen_bond_angstrom": 1.724, "share_of_its_oxygens_on_Si": 0.22, "share_of_its_oxygens_on_Hf": 0.57}, "W": {"effective_coordination_number": 4.38, "oxygen_bond_angstrom": 1.838, "share_of_its_oxygens_on_Si": 0.4, "share_of_its_oxygens_on_Hf": 0.3}}, "Si_O_Si_bridges": 44, "oxygens_on_one_Si": 8, "O_O_bonds": 0}, "structure_from_the_learned_potentials": {"cell_angstrom": [10.5, 10.5, 30.0], "elements": "O O Si O O O O Si Si O O Si O O O Si O O Si Si Si O O Si O O O Si O O Si Si O O O O O Si Si O O O Si Si O O Si O O Si O O O O O O O O O Si O Si Si O O O O Si Si O O Si Hf O O O Hf Hf O O O Hf O Hf O Hf Hf O O Hf Hf O O O O Hf O O O O Hf Hf O Hf Hf O O O O O O O O O Hf Hf Hf Hf O O O O O Hf O O Hf O O O O Hf O O O Hf Hf O O O Hf O O O O O V V O V O O O O O O O O W O O O V O O O O O V O W V O", "tags": "10001011101011000110110111110011001110110101000100010101111001010000100011221212111121222222212221121212211211221112122212211111111212221122122111111111111111111111111111111", "positions_angstrom": [[8.095, 2.367, 12.095], [0.514, 7.755, 7.938], [7.578, 5.099, 5.976], [5.448, 2.96, 7.33], [10.117, 2.504, 10.752], [6.96, 9.418, 5.759], [8.592, 8.184, 10.908], [0.27, 5.492, 13.194], [2.63, 0.554, 9.335], [1.35, 4.02, 5.392], [4.521, 9.619, 12.744], [0.034, 3.964, 6.376], [1.299, 1.41, 9.301], [7.694, 1.03, 14.688], [3.249, 5.728, 5.622], [6.077, 6.374, 8.23], [7.47, 6.648, 5.402], [0.655, 8.038, 11.142], [9.671, 2.639, 12.308], [3.808, 7.034, 6.386], [5.369, 4.909, 10.56], [9.913, 6.189, 9.75], [5.039, 7.69, 5.557], [6.524, 2.523, 11.847], [10.18, 10.417, 10.907], [7.68, 10.468, 10.514], [10.06, 1.51, 13.408], [8.785, 9.722, 11.371], [6.71, 7.757, 7.663], [0.316, 5.029, 7.568], [6.34, 0.303, 9.725], [4.097, 9.462, 11.196], [4.504, 6.445, 7.76], [2.979, 3.756, 7.463], [5.903, 1.619, 16.779], [3.014, 0.121, 10.835], [9.644, 6.395, 12.474], [4.164, 3.02, 8.287], [9.788, 7.148, 11.047], [5.925, 1.669, 10.57], [4.05, 3.232, 5.139], [1.97, 5.982, 9.405], [5.555, 2.891, 5.724], [10.331, 1.164, 9.894], [9.461, 0.794, 8.57], [3.743, 1.508, 8.696], [9.966, 0.881, 7.041], [5.832, 2.297, 13.304], [0.534, 10.145, 6.728], [2.902, 4.169, 5.872], [2.411, 9.718, 8.467], [6.119, 6.124, 9.813], [6.595, 4.036, 5.212], [4.183, 5.49, 11.497], [0.008, 2.388, 6.764], [8.686, 9.809, 12.975], [5.266, 9.611, 10.083], [2.067, 10.164, 15.69], [3.281, 8.029, 11.154], [0.559, 6.25, 8.579], [9.084, 4.483, 5.81], [9.056, 0.42, 14.11], [1.488, 8.949, 7.382], [4.487, 3.999, 9.537], [8.576, 0.774, 6.23], [6.12, 1.372, 5.549], [6.996, 5.216, 7.512], [7.029, 0.372, 6.485], [1.95, 7.854, 12.069], [2.605, 8.134, 6.496], [6.599, 0.377, 8.109], [6.583, 7.89, 6.039], [4.385, 3.778, 17.281], [8.092, 9.126, 21.273], [6.504, 5.564, 24.853], [1.584, 0.316, 23.047], [4.532, 3.828, 20.713], [2.696, 9.063, 23.328], [9.817, 10.242, 15.373], [9.361, 3.814, 22.848], [2.927, 1.137, 13.619], [4.152, 7.207, 20.758], [2.99, 2.046, 21.04], [9.393, 3.915, 20.721], [4.061, 2.066, 24.817], [1.729, 9.211, 19.525], [0.109, 0.313, 24.434], [4.114, 0.317, 22.853], [9.31, 2.066, 24.808], [2.698, 2.066, 23.337], [7.945, 5.563, 23.325], [9.308, 5.569, 24.804], [6.505, 9.059, 24.853], [5.548, 2.137, 21.099], [1.252, 2.064, 24.861], [5.36, 0.31, 24.438], [4.112, 3.813, 22.853], [8.742, 3.252, 18.922], [5.576, 0.592, 19.067], [6.831, 3.811, 23.046], [4.387, 0.534, 20.776], [5.359, 7.311, 24.431], [3.398, 7.381, 15.468], [5.359, 3.812, 24.438], [7.947, 2.063, 23.33], [2.113, 3.716, 11.022], [2.814, 5.473, 21.213], [1.582, 3.814, 23.047], [8.17, 5.516, 21.247], [7.992, 2.745, 16.687], [9.359, 7.313, 22.842], [6.832, 0.312, 23.043], [4.289, 5.883, 17.534], [0.684, 1.335, 17.415], [1.841, 2.128, 19.092], [0.107, 3.814, 24.436], [9.348, 0.187, 20.705], [2.695, 5.566, 23.331], [1.251, 5.566, 24.855], [9.363, 0.318, 22.846], [8.921, 5.32, 17.092], [4.11, 7.311, 22.847], [6.504, 2.06, 24.857], [7.03, 2.015, 18.446], [8.565, 2.044, 21.191], [0.791, 3.482, 20.314], [4.403, 0.219, 17.401], [10.311, 5.872, 20.014], [8.056, 0.184, 19.074], [5.436, 8.792, 20.212], [10.498, 8.735, 20.464], [0.106, 7.313, 24.428], [10.452, 3.592, 15.772], [1.578, 7.314, 23.036], [4.062, 9.062, 24.803], [7.945, 9.062, 23.323], [1.624, 5.358, 19.423], [0.655, 0.64, 19.972], [6.829, 7.313, 23.036], [1.253, 9.06, 24.853], [9.018, 7.318, 20.668], [9.311, 9.064, 24.798], [4.06, 5.566, 24.808], [3.034, 0.309, 19.145], [7.813, 7.821, 19.089], [0.687, 5.806, 14.689], [3.24, 7.173, 17.042], [2.565, 5.204, 10.884], [2.678, 4.176, 15.893], [0.599, 10.398, 16.561], [5.326, 5.663, 20.656], [7.857, 3.805, 14.368], [1.628, 6.225, 17.303], [3.143, 3.907, 19.112], [2.501, 7.256, 19.484], [2.984, 9.155, 21.213], [0.75, 4.044, 17.924], [6.158, 9.187, 17.562], [6.744, 2.676, 14.976], [10.419, 3.99, 12.802], [5.479, 3.852, 15.601], [6.399, 4.08, 11.416], [1.203, 4.802, 16.156], [4.607, 10.257, 15.376], [3.462, 8.811, 17.708], [3.354, 2.015, 17.428], [1.708, 6.112, 12.32], [0.615, 9.197, 17.735], [9.363, 3.814, 17.205], [2.033, 8.756, 13.369], [3.3, 10.086, 14.17], [6.799, 9.198, 19.06], [5.713, 3.508, 18.807]]}, "structure_after_r2SCAN": {"cell_angstrom": [10.5, 10.5, 30.0], "elements": "O O Si O O O O Si Si O O Si O O O Si O O Si Si Si O O Si O O O Si O O Si Si O O O O O Si Si O O O Si Si O O Si O O Si O O O O O O O O O Si O Si Si O O O O Si Si O O Si Hf O O O Hf Hf O O O Hf O Hf O Hf Hf O O Hf Hf O O O O Hf O O O O Hf Hf O Hf Hf O O O O O O O O O Hf Hf Hf Hf O O O O O Hf O O Hf O O O O Hf O O O Hf Hf O O O Hf O O O O O V V O V O O O O O O O O W O O O V O O O O O V O W V O", "tags": "10001011101011000110110111110011001110110101000100010101111001010000100011221212111121222222212221121212211211221112122212211111111212221122122111111111111111111111111111111", "positions_angstrom": [[8.047, 2.31, 12.058], [0.514, 7.755, 7.938], [7.578, 5.099, 5.976], [5.448, 2.96, 7.33], [10.11, 2.432, 10.798], [6.96, 9.418, 5.759], [8.537, 8.13, 10.865], [0.215, 5.433, 13.164], [2.628, 0.552, 9.34], [1.35, 4.02, 5.392], [4.469, 9.52, 12.714], [0.034, 3.964, 6.376], [1.286, 1.387, 9.317], [7.562, 0.946, 14.647], [3.249, 5.728, 5.622], [6.077, 6.374, 8.23], [7.47, 6.648, 5.402], [0.595, 7.973, 11.08], [9.615, 2.569, 12.341], [3.808, 7.034, 6.386], [5.361, 4.902, 10.563], [9.866, 6.154, 9.692], [5.039, 7.69, 5.557], [6.478, 2.484, 11.825], [10.154, 10.339, 10.881], [7.664, 10.437, 10.477], [9.96, 1.429, 13.439], [8.744, 9.664, 11.34], [6.71, 7.757, 7.663], [0.316, 5.029, 7.568], [6.312, 0.269, 9.719], [4.065, 9.399, 11.166], [4.504, 6.445, 7.76], [2.979, 3.756, 7.463], [5.778, 1.597, 16.728], [3.019, 0.096, 10.824], [9.589, 6.308, 12.411], [4.164, 3.02, 8.287], [9.729, 7.089, 11.004], [5.887, 1.634, 10.54], [4.05, 3.232, 5.139], [1.955, 5.954, 9.401], [5.555, 2.891, 5.724], [10.319, 1.118, 9.913], [9.461, 0.794, 8.57], [3.743, 1.508, 8.696], [9.966, 0.881, 7.041], [5.747, 2.242, 13.246], [0.534, 10.145, 6.728], [2.902, 4.169, 5.872], [2.411, 9.718, 8.467], [6.115, 6.115, 9.809], [6.595, 4.036, 5.212], [4.175, 5.474, 11.501], [0.008, 2.388, 6.764], [8.602, 9.741, 12.934], [5.247, 9.564, 10.059], [1.944, 10.072, 15.588], [3.213, 7.987, 11.066], [0.559, 6.25, 8.579], [9.084, 4.483, 5.81], [8.934, 0.33, 14.103], [1.488, 8.949, 7.382], [4.473, 4.007, 9.528], [8.576, 0.774, 6.23], [6.12, 1.372, 5.549], [6.996, 5.216, 7.512], [7.029, 0.372, 6.485], [1.892, 7.8, 11.999], [2.605, 8.134, 6.496], [6.599, 0.377, 8.109], [6.583, 7.89, 6.039], [4.295, 3.665, 17.209], [7.975, 9.07, 21.18], [6.402, 5.5, 24.774], [1.483, 0.252, 22.968], [4.416, 3.767, 20.638], [2.594, 8.999, 23.25], [9.673, 10.104, 15.352], [9.26, 3.751, 22.77], [2.844, 1.067, 13.552], [4.066, 7.139, 20.686], [2.884, 1.979, 20.936], [9.306, 3.859, 20.649], [3.959, 2.002, 24.739], [1.62, 9.128, 19.484], [0.007, 0.249, 24.356], [4.013, 0.253, 22.774], [9.208, 2.002, 24.73], [2.597, 2.002, 23.259], [7.844, 5.5, 23.247], [9.206, 5.505, 24.726], [6.403, 8.995, 24.775], [5.425, 2.075, 21.038], [1.15, 2.0, 24.782], [5.258, 0.247, 24.359], [4.01, 3.749, 22.775], [8.645, 3.207, 18.848], [5.485, 0.535, 19.006], [6.729, 3.748, 22.968], [4.29, 0.463, 20.703], [5.257, 7.247, 24.353], [3.301, 7.286, 15.346], [5.258, 3.748, 24.36], [7.845, 1.999, 23.252], [2.131, 3.68, 11.002], [2.716, 5.409, 21.13], [1.48, 3.75, 22.969], [8.082, 5.456, 21.166], [7.892, 2.677, 16.623], [9.257, 7.249, 22.763], [6.73, 0.249, 22.965], [4.214, 5.791, 17.412], [0.572, 1.229, 17.321], [1.744, 2.043, 19.026], [0.005, 3.75, 24.358], [9.242, 0.129, 20.634], [2.594, 5.502, 23.253], [1.149, 5.503, 24.776], [9.261, 0.254, 22.768], [8.805, 5.27, 17.018], [4.008, 7.248, 22.769], [6.402, 1.996, 24.779], [6.94, 1.956, 18.388], [8.454, 1.983, 21.101], [0.7, 3.431, 20.229], [4.314, 0.132, 17.35], [10.219, 5.821, 19.927], [7.97, 0.122, 18.992], [5.339, 8.725, 20.13], [10.4, 8.679, 20.427], [0.005, 7.25, 24.35], [10.328, 3.541, 15.685], [1.476, 7.25, 22.958], [3.96, 8.998, 24.725], [7.844, 8.999, 23.245], [1.531, 5.303, 19.341], [0.548, 0.574, 19.888], [6.728, 7.249, 22.957], [1.151, 8.997, 24.775], [8.924, 7.251, 20.595], [9.209, 9.001, 24.72], [3.958, 5.503, 24.73], [2.936, 0.204, 19.072], [7.745, 7.755, 18.995], [0.624, 5.774, 14.647], [3.17, 7.079, 16.927], [2.562, 5.174, 10.876], [2.554, 4.026, 15.815], [0.497, 10.28, 16.497], [5.226, 5.593, 20.584], [7.781, 3.737, 14.305], [1.56, 6.126, 17.234], [3.037, 3.854, 19.008], [2.426, 7.199, 19.402], [2.887, 9.092, 21.145], [0.615, 3.98, 17.841], [6.089, 9.148, 17.501], [6.656, 2.626, 14.934], [10.382, 3.92, 12.808], [5.384, 3.806, 15.511], [6.389, 4.045, 11.387], [1.104, 4.701, 16.095], [4.506, 10.196, 15.327], [3.411, 8.71, 17.578], [3.241, 1.923, 17.381], [1.66, 6.06, 12.275], [0.547, 9.083, 17.672], [9.255, 3.769, 17.149], [1.954, 8.7, 13.291], [3.214, 10.018, 14.111], [6.727, 9.128, 19.002], [5.608, 3.434, 18.743]]}, "run_times": ["melt and quench of 2 cells with the learned potential PET-MAD, 64 runs (173 atoms): 3,516 to 6,441 s each on 4 vCPUs (AMD EPYC).", "r²SCAN relaxation, 128 runs (173 atoms): 107 to 1,546 s each on 16 vCPUs (AMD EPYC, Intel Xeon).", "HSE06 single point, 4 runs (173 atoms): 647 to 3,188 s each on 16 vCPUs (AMD EPYC, Intel Xeon)."]}